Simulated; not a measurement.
{"series": "Capture at the (+3/+2) level of Zr_Ga in β-Ga₂O₃, alone and with a neighbouring defect", "what_changes": "the neighbour", "about": "These values are gathered from the members' own records, and the series may have further members that aren't given here. A pair of members is compared in the methods that have both. The methods disagree on it if two put it in opposite orders, each by more than any stated margin, and it's otherwise too close to tell if one is within that margin. Signs are counted likewise. A percentage is null where the mean size is within the margin. Agreement between methods doesn't show that they're right.", "quantities": [{"quantity": "the level above the valence band, in eV", "methods_and_checks": ["DFT, in supercells of 120 to 224 sites, with the screened hybrid HSE06, r²SCAN with 1/ε∞ of exact exchange (DD-r²SCAN), the middle-range hybrid HISS and plain r²SCAN. Each has its own band edges and its own curves, along the line between the two charges' minima. A small v is a vacancy. HSE06's levels passed their lab check, missing 55 measured ones, mostly in Si, Ge and GaN, by 0.13 eV on average (10% of the gap), while HISS's and r²SCAN's failed it. HSE06's differences within a host missed by 0.14 eV, nearly their own mean size, its only three in oxides were about 0.4 eV too shallow, and no gate oxide or silicon nitride was checked."], "members": [{"member": "C_O–Zr_Ga", "note": "It lies on site 1 of O's 3 kinds (3 Ga at a mean 1.91 Å in the crystal) and site 2 of Ga's 2 kinds (6 O at a mean 2.00 Å in the crystal). +3 is never the stable charge. +2 is never the stable charge. Its own record has further notes.", "HSE06": 1.86, "DD-r²SCAN": 2.51, "HISS": 2.52, "r²SCAN": 0.91}, {"member": "S_O–Zr_Ga", "note": "It lies on site 1 of O's 3 kinds (3 Ga at a mean 1.91 Å in the crystal) and site 2 of Ga's 2 kinds (6 O at a mean 2.00 Å in the crystal). +2 is never the stable charge. Its own record has further notes.", "HSE06": 1.84, "DD-r²SCAN": 2.45, "HISS": 2.58, "r²SCAN": 0.72}], "agreement": {"margin": 0.03, "all methods": {"on_each_member's_sign": {"agree": 2, "disagree": 0}, "on_each_pair's_order": {"agree": 0, "disagree": 1}}, "DD-r²SCAN against HSE06": {"on_each_member's_sign": {"agree": 2, "disagree": 0}, "on_each_pair's_order": {"agree": 0, "disagree": 0, "too_close_to_tell": 1}, "mean_difference": 0.63, "mean_absolute_difference_as_percent_of_the_mean_size": 34.1, "mean_absolute_difference_in_changes_between_members_as_percent_of_their_mean_size": null}, "HISS against HSE06": {"on_each_member's_sign": {"agree": 2, "disagree": 0}, "on_each_pair's_order": {"agree": 0, "disagree": 0, "too_close_to_tell": 1}, "mean_difference": 0.7, "mean_absolute_difference_as_percent_of_the_mean_size": 37.8, "mean_absolute_difference_in_changes_between_members_as_percent_of_their_mean_size": null}, "r²SCAN against HSE06": {"on_each_member's_sign": {"agree": 2, "disagree": 0}, "on_each_pair's_order": {"agree": 0, "disagree": 0, "too_close_to_tell": 1}, "mean_difference": -1.04, "mean_absolute_difference_as_percent_of_the_mean_size": 55.9, "mean_absolute_difference_in_changes_between_members_as_percent_of_their_mean_size": null}}}, {"quantity": "the mean of the two charges' relaxation energies, in eV", "methods_and_checks": ["DFT, in supercells of 120 to 224 sites, with the screened hybrid HSE06, r²SCAN with 1/ε∞ of exact exchange (DD-r²SCAN), the middle-range hybrid HISS and plain r²SCAN. Each has its own band edges and its own curves, along the line between the two charges' minima. A small v is a vacancy. These missed their lab check: 20 in HSE06, mostly in GaN, were too large by 0.17 eV on average (53% of their mean), as an offset and not a factor, though changes within a host were good to 28%."], "members": [{"member": "C_O–Zr_Ga", "note": "It lies on site 1 of O's 3 kinds (3 Ga at a mean 1.91 Å in the crystal) and site 2 of Ga's 2 kinds (6 O at a mean 2.00 Å in the crystal). +3 is never the stable charge. +2 is never the stable charge. Its own record has further notes.", "HSE06": 1.39, "DD-r²SCAN": 1.48, "HISS": 1.54, "r²SCAN": 1.22}, {"member": "S_O–Zr_Ga", "note": "It lies on site 1 of O's 3 kinds (3 Ga at a mean 1.91 Å in the crystal) and site 2 of Ga's 2 kinds (6 O at a mean 2.00 Å in the crystal). +2 is never the stable charge. Its own record has further notes. HSE06's and r²SCAN's rest on an extended curve. In r²SCAN the relaxation energy of S_O–Zr_Ga(+3) is from a calculated point that the curves leave out, where the carrier has partly spread.", "HSE06": 2.56, "DD-r²SCAN": 2.73, "HISS": 2.87}]}, {"quantity": "the classical barrier to capturing an electron, in eV, where the level is in the gap and the curves give one under 2.5", "methods_and_checks": ["DFT, in supercells of 120 to 224 sites, with the screened hybrid HSE06, r²SCAN with 1/ε∞ of exact exchange (DD-r²SCAN), the middle-range hybrid HISS and plain r²SCAN. Each has its own band edges and its own curves, along the line between the two charges' minima. A small v is a vacancy. These missed their lab check: half of 16 in HSE06 were 0.12 to 2.3 eV where the measured activation energy is under 0.09, so a high one doesn't show that the real capture is slow."], "members": [{"member": "C_O–Zr_Ga", "note": "It lies on site 1 of O's 3 kinds (3 Ga at a mean 1.91 Å in the crystal) and site 2 of Ga's 2 kinds (6 O at a mean 2.00 Å in the crystal). +3 is never the stable charge. +2 is never the stable charge. Its own record has further notes. DD-r²SCAN's and HISS's rest on an extended curve."}, {"member": "S_O–Zr_Ga", "note": "It lies on site 1 of O's 3 kinds (3 Ga at a mean 1.91 Å in the crystal) and site 2 of Ga's 2 kinds (6 O at a mean 2.00 Å in the crystal). +2 is never the stable charge. Its own record has further notes. HSE06's, DD-r²SCAN's, HISS's and r²SCAN's rest on an extended curve.", "HSE06": 0.0, "HISS": 0.04, "r²SCAN": 0.0}]}, {"quantity": "the classical barrier to capturing a hole, in eV, where the level is in the gap and the curves give one under 2.5", "methods_and_checks": ["DFT, in supercells of 120 to 224 sites, with the screened hybrid HSE06, r²SCAN with 1/ε∞ of exact exchange (DD-r²SCAN), the middle-range hybrid HISS and plain r²SCAN. Each has its own band edges and its own curves, along the line between the two charges' minima. A small v is a vacancy. These missed their lab check: half of 16 in HSE06 were 0.12 to 2.3 eV where the measured activation energy is under 0.09, so a high one doesn't show that the real capture is slow."], "members": [{"member": "C_O–Zr_Ga", "note": "It lies on site 1 of O's 3 kinds (3 Ga at a mean 1.91 Å in the crystal) and site 2 of Ga's 2 kinds (6 O at a mean 2.00 Å in the crystal). +3 is never the stable charge. +2 is never the stable charge. Its own record has further notes.", "HSE06": 0.08, "r²SCAN": 0.01}, {"member": "S_O–Zr_Ga", "note": "It lies on site 1 of O's 3 kinds (3 Ga at a mean 1.91 Å in the crystal) and site 2 of Ga's 2 kinds (6 O at a mean 2.00 Å in the crystal). +2 is never the stable charge. Its own record has further notes.", "DD-r²SCAN": 0.05, "HISS": 0.06}]}]}